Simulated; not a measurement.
{"material": "LaLuO₃/PbSnO₃ on PbSnO₃(001)", "family": "junctions of perovskite oxides", "design": {"substrate": "PbSnO3", "face": "001", "first": "LaLuO3", "second": "PbSnO3"}, "junction": "LaLuO₃/PbSnO₃ on PbSnO₃(001)", "structure": "perovskite", "substrate": "PbSnO₃", "face": "(001)", "method": {"program": "dft", "version": "0.2.0 for most permittivities and relaxations of superlattices", "settings": "PAW at 520 eV. Each layer is relaxed in r²SCAN as a strained bulk crystal. Its band edges are those of a dielectric-dependent hybrid, which is PBE0 with its share of exact exchange set once to the inverse of the layer's electronic permittivity in r²SCAN. r²SCAN adds the shifts from a finer k-mesh and from spin–orbit coupling. The potentials at the atoms of an r²SCAN superlattice line up the two layers, whose middles are held while the interfaces relax, and the barriers are the mean of its two interfaces'."}, "check_against_measurements": {"summary": "The barrier for holes was compared with five measured junctions (Schafranek et al., 2011; Treske et al., 2015; Baniecki et al., 2017; Kim et al., 2019; Hoffmann et al., 2026), which are too few for a verdict. Two of the five are photoemission values that their authors think 0.3 and 0.4 eV too small, and two more junctions were left out since laboratories disagree. Its mean error was 0.58 eV in a value, more than the measured values' mean size of 0.34 eV, and 0.43 eV in a change between two junctions, which beats predicting no change (0.73 eV) only through one of the five. Two barriers calculated as 1.1 eV were measured as 0.16 and 0.30 eV, and one calculated as −0.54 eV as 0.15 eV. HSE06, which hadn't been chosen beforehand, did better on the same five, with 0.37 eV in a value and 0.16 eV in a change. The barrier for electrons did worse than predicting no change, with a mean error of 1.2 eV on six junctions, whose values were derived from valence offsets and gaps, or from tunnelling fits that their authors call underestimates (Kim et al., 2017 and 2019; Cho et al., 2021). Alloys and the gaps are unchecked.", "properties": {"barrier for holes": {"bar": "missed, with too few cases, an error in a change of 0.43 eV, against a bar of 0.35 and 0.73 for predicting no change, and an error in a value of 0.58 eV, against a bar of 0.17", "least_change_taken_as_resolved": "0.75 eV"}}, "failed": {"barrier for electrons": "an error in a change of 0.83 eV, against a bar of 0.13 and 0.27 for predicting no change"}}, "warnings": "An alloy is one small ordered cell, the interfaces are undoped, and the atoms don't vibrate. Whether a layer could be grown, or would relax its strain, separate or take another structure, is untested. Each bulk layer keeps a centre of inversion, so a ferroelectric is calculated unpolarised. The superlattice's free planes can polarise. In five junctions with a titanate, barring their moves in the plane changed the r²SCAN line-up by up to 0.05 eV. Relaxed in the DFT code's r²SCAN, eleven alloys' lattice constants lay from 0.1% below to 0.8% above the interpolated ones, so an alloy's strains can be out by that much. Two B cations in equal amounts are in rock-salt order, whose gap may be far from a random alloy's. The layers share an AO plane at one interface and a BO₂ plane at the other, and the barriers are the mean of the two. Those planes leave no charge even where the cations' valences differ, so any electron gas is left out.", "definitions": "The barrier for electrons is the second layer's conduction edge less the first's, and that for holes is the first's valence edge less the second's. Of the four methods, the last is the result, and the only one that the check against measurements speaks of. The substrate only sets the lattice in the plane. Strain is positive under tension, against a lattice that in an alloy is interpolated linearly between calculated ones.", "barriers_from_the_first_layer_into_the_second_eV": {"r²SCAN": {"electrons": -2.75, "holes": 0.357}, "HSE06": {"electrons": -3.262, "holes": -0.147}, "dielectric-dependent hybrid": {"electrons": -3.396, "holes": -0.372}, "that hybrid with spin–orbit coupling": {"electrons": -3.432, "holes": -0.142}}, "calculated_alignment": "straddling (type I)", "layers": [{"material": "LaLuO₃", "is_an_ordered_model_of_an_alloy": false, "strains_along_the_cell_vectors_in_the_plane_percent": [-2.64, -2.64], "principal_strains_in_the_plane_percent": [-2.64, -2.64], "strain_along_the_growth_percent": 2.65, "mean_bonds_A": {"Lu–O": 2.191}, "warning": "The spin–orbit shift of a valence edge with Lu 4f in it is r²SCAN's, and is too large. In LaLuO₃ the DFT code gives 0.21 eV in r²SCAN, and 0.04 eV in the hybrid itself.", "mean_B_O_B_angles_degrees": {"in the plane": 141.4, "across the plane": 143.7}, "electronic_permittivity_r2scan": 4.39, "share_of_exact_exchange": 0.228, "orbitals_of_the_edges_r2scan": {"valence": {"O 2p": 0.646, "Lu 5p": 0.007, "Lu 4f": 0.309, "La 5d": 0.025, "La 4f": 0.007}, "conduction": {"O 2p": 0.02, "Lu 5d": 0.317, "La 5d": 0.13, "La 4f": 0.532}}, "gap_eV": {"r²SCAN": 4.585, "HSE06": 6.287, "dielectric-dependent hybrid": 6.79, "that hybrid with spin–orbit coupling": 6.577}, "structure_before_relaxing_A": {"symbols": ["O", "O", "O", "O", "O", "O", "O", "O", "O", "O", "O", "O", "Lu", "Lu", "Lu", "Lu", "La", "La", "La", "La"], "cell": [[5.759, 0.0, 0.0], [0.0, 5.759, 0.0], [0.0, 0.0, 8.500227]], "positions": [[1.295775, 1.583725, -0.212508], [4.175275, 1.295775, 0.212508], [1.583725, 4.463225, -0.212508], [4.463225, 4.175275, 0.212508], [0.287947, 0.0, 2.125057], [2.591553, 2.8795, 2.125057], [1.295775, 1.583725, 4.462621], [4.175275, 1.295775, 4.037606], [1.583725, 4.463225, 4.462621], [4.463225, 4.175275, 4.037606], [-0.287947, 0.0, 6.375171], [3.167447, 2.8795, 6.375171], [0.0, 0.0, 0.0], [2.8795, 2.8795, 0.0], [0.0, 0.0, 4.250114], [2.8795, 2.8795, 4.250114], [2.8795, 0.0, 2.125057], [0.0, 2.8795, 2.125057], [2.8795, 0.0, 6.375171], [0.0, 2.8795, 6.375171]]}, "structure_after_relaxing_A": {"symbols": ["O", "O", "O", "O", "O", "O", "O", "O", "O", "O", "O", "O", "Lu", "Lu", "Lu", "Lu", "La", "La", "La", "La"], "cell": [[5.759, 0.0, 0.0], [0.0, 5.759, 0.0], [0.0, 0.0, 8.586261]], "positions": [[1.132453, 1.747772, 8.021705], [4.011953, 1.131728, 0.564555], [1.747047, 4.627272, 8.021705], [4.626547, 4.011228, 0.564555], [0.660468, 0.241842, 2.146565], [2.219032, 3.121342, 2.146565], [1.132453, 1.747772, 4.857686], [4.011953, 1.131728, 3.728575], [1.747047, 4.627272, 4.857686], [4.626547, 4.011228, 3.728575], [5.098532, -0.241842, 6.439696], [3.539968, 2.637658, 6.439696], [0.0, 0.0, -0.0], [2.8795, 2.8795, -0.0], [0.0, 0.0, 4.29313], [2.8795, 2.8795, 4.29313], [2.970433, -0.25636, 2.146565], [-0.090933, 2.62314, 2.146565], [2.788567, 0.25636, 6.439696], [0.090933, 3.13586, 6.439696]]}}, {"material": "PbSnO₃", "is_an_ordered_model_of_an_alloy": false, "strains_along_the_cell_vectors_in_the_plane_percent": [0.0, 0.0], "principal_strains_in_the_plane_percent": [0.0, 0.0], "strain_along_the_growth_percent": -0.24, "mean_bonds_A": {"Sn–O": 2.066}, "mean_B_O_B_angles_degrees": {"in the plane": 160.4, "across the plane": 159.3}, "electronic_permittivity_r2scan": 5.58, "share_of_exact_exchange": 0.179, "orbitals_of_the_edges_r2scan": {"valence": {"O 2p": 0.794, "Pb 6s": 0.194, "Pb 6p": 0.005}, "conduction": {"O 2s": 0.125, "O 2p": 0.263, "Sn 5s": 0.56, "Pb 6s": 0.045, "Pb 6p": 0.006}}, "gap_eV": {"r²SCAN": 2.191, "HSE06": 2.878, "dielectric-dependent hybrid": 3.022, "that hybrid with spin–orbit coupling": 3.003}, "structure_before_relaxing_A": {"symbols": ["O", "O", "O", "O", "O", "O", "O", "O", "O", "O", "O", "O", "Sn", "Sn", "Sn", "Sn", "Pb", "Pb", "Pb", "Pb"], "cell": [[5.759, 0.0, 0.0], [0.0, 5.759, 0.0], [0.0, 0.0, 8.144]], "positions": [[1.295775, 1.583725, -0.203611], [4.175275, 1.295775, 0.203611], [1.583725, 4.463225, -0.203611], [4.463225, 4.175275, 0.203611], [0.287934, 0.0, 2.036], [2.591566, 2.8795, 2.036], [1.295775, 1.583725, 4.275611], [4.175275, 1.295775, 3.868389], [1.583725, 4.463225, 4.275611], [4.463225, 4.175275, 3.868389], [-0.287934, 0.0, 6.108], [3.167434, 2.8795, 6.108], [0.0, 0.0, 0.0], [2.8795, 2.8795, 0.0], [0.0, 0.0, 4.072], [2.8795, 2.8795, 4.072], [2.8795, 0.0, 2.036], [0.0, 2.8795, 2.036], [2.8795, 0.0, 6.108], [0.0, 2.8795, 6.108]]}, "structure_after_relaxing_A": {"symbols": ["O", "O", "O", "O", "O", "O", "O", "O", "O", "O", "O", "O", "Sn", "Sn", "Sn", "Sn", "Pb", "Pb", "Pb", "Pb"], "cell": [[5.759, 0.0, 0.0], [0.0, 5.759, 0.0], [0.0, 0.0, 8.124748]], "positions": [[1.300225, 1.57681, 7.831419], [4.179725, 1.30269, 0.293329], [1.579275, 4.45631, 7.831419], [4.458775, 4.18219, 0.293329], [0.369822, 0.029134, 2.031187], [2.509678, 2.908634, 2.031187], [1.300225, 1.57681, 4.355703], [4.179725, 1.30269, 3.769045], [1.579275, 4.45631, 4.355703], [4.458775, 4.18219, 3.769045], [5.389178, -0.029134, 6.093561], [3.249322, 2.850366, 6.093561], [0.0, -0.0, 0.0], [2.8795, 2.8795, 0.0], [0.0, -0.0, 4.062374], [2.8795, 2.8795, 4.062374], [2.92934, -0.06949, 2.031187], [-0.04984, 2.81001, 2.031187], [2.82966, 0.06949, 6.093561], [0.04984, 2.94899, 6.093561]]}}], "superlattice": {"thicknesses_A": {"LaLuO₃": 23.6, "PbSnO₃": 26.4}, "atoms_held": [1, 3, 6, 8, 11, 14, 17, 20, 23, 26, 29, 31, 34, 36, 39, 42, 45, 48, 51, 53, 56, 59, 63, 66, 70, 73, 76, 79, 82, 85, 89, 92, 95, 98, 102, 105, 108, 111, 115, 118], "structure_before_relaxing_A": {"symbols": ["O", "O", "O", "O", "O", "O", "O", "O", "O", "O", "O", "O", "O", "O", "O", "O", "O", "O", "O", "O", "O", "O", "O", "O", "O", "O", "O", "O", "O", "O", "O", "O", "O", "Lu", "Lu", "Lu", "Lu", "Lu", "Lu", "Lu", "Lu", "Lu", "Lu", "Lu", "La", "La", "La", "La", "La", "La", "La", "La", "La", "La", "La", "O", "O", "O", "O", "O", "O", "O", "O", "O", "O", "O", "O", "O", "O", "O", "O", "O", "O", "O", "O", "O", "O", "O", "O", "O", "O", "O", "O", "O", "O", "O", "O", "O", "O", "O", "O", "O", "O", "O", "Sn", "Sn", "Sn", "Sn", "Sn", "Sn", "Sn", "Sn", "Sn", "Sn", "Sn", "Sn", "Sn", "Pb", "Pb", "Pb", "Pb", "Pb", "Pb", "Pb", "Pb", "Pb", "Pb", "Pb", "Pb", "Pb"], "cell": [[5.759, 0.0, 0.0], [0.0, 5.759, 0.0], [0.0, 0.0, 50.017649]], "positions": [[1.132453, 1.747772, 49.453093], [1.132453, 1.747772, 8.021705], [1.132453, 1.747772, 16.607966], [4.011953, 1.131728, 9.150816], [4.011953, 1.131728, 17.737077], [1.747047, 4.627272, 49.453093], [1.747047, 4.627272, 8.021705], [1.747047, 4.627272, 16.607966], [4.626547, 4.011228, 9.150816], [4.626547, 4.011228, 17.737077], [0.660468, 0.241842, 2.146565], [0.660468, 0.241842, 10.732826], [0.660468, 0.241842, 19.319087], [2.219032, 3.121342, 2.146565], [2.219032, 3.121342, 10.732826], [2.219032, 3.121342, 19.319087], [1.132453, 1.747772, 4.857686], [1.132453, 1.747772, 13.443947], [1.132453, 1.747772, 22.030208], [4.011953, 1.131728, 3.728575], [4.011953, 1.131728, 12.314836], [4.011953, 1.131728, 20.901097], [1.747047, 4.627272, 4.857686], [1.747047, 4.627272, 13.443947], [1.747047, 4.627272, 22.030208], [4.626547, 4.011228, 3.728575], [4.626547, 4.011228, 12.314836], [4.626547, 4.011228, 20.901097], [5.098532, 5.517158, 6.439696], [5.098532, 5.517158, 15.025957], [3.539968, 2.637658, 6.439696], [3.539968, 2.637658, 15.025957], [3.539968, 2.637658, 23.612218], [0.0, 0.0, 0.0], [0.0, 0.0, 8.586261], [0.0, 0.0, 17.172522], [2.8795, 2.8795, 8.586261], [2.8795, 2.8795, 17.172522], [0.0, 0.0, 4.29313], [0.0, 0.0, 12.879391], [0.0, 0.0, 21.465652], [2.8795, 2.8795, 4.29313], [2.8795, 2.8795, 12.879391], [2.8795, 2.8795, 21.465652], [2.970433, 5.50264, 2.146565], [2.970433, 5.50264, 10.732826], [2.970433, 5.50264, 19.319087], [5.668067, 2.62314, 2.146565], [5.668067, 2.62314, 10.732826], [5.668067, 2.62314, 19.319087], [2.788567, 0.25636, 6.439696], [2.788567, 0.25636, 15.025957], [0.090933, 3.13586, 6.439696], [0.090933, 3.13586, 15.025957], [0.090933, 3.13586, 23.612218], [1.300225, 1.57681, 25.350076], [1.300225, 1.57681, 33.474824], [1.300225, 1.57681, 41.599572], [4.179725, 1.30269, 25.936734], [4.179725, 1.30269, 34.061482], [4.179725, 1.30269, 42.18623], [4.179725, 1.30269, 0.293329], [1.579275, 4.45631, 25.350076], [1.579275, 4.45631, 33.474824], [1.579275, 4.45631, 41.599572], [4.458775, 4.18219, 25.936734], [4.458775, 4.18219, 34.061482], [4.458775, 4.18219, 42.18623], [4.458775, 4.18219, 0.293329], [0.369822, 0.029134, 27.674592], [0.369822, 0.029134, 35.79934], [0.369822, 0.029134, 43.924088], [2.509678, 2.908634, 27.674592], [2.509678, 2.908634, 35.79934], [2.509678, 2.908634, 43.924088], [1.300225, 1.57681, 29.999108], [1.300225, 1.57681, 38.123856], [1.300225, 1.57681, 46.248604], [4.179725, 1.30269, 29.41245], [4.179725, 1.30269, 37.537198], [4.179725, 1.30269, 45.661946], [1.579275, 4.45631, 29.999108], [1.579275, 4.45631, 38.123856], [1.579275, 4.45631, 46.248604], [4.458775, 4.18219, 29.41245], [4.458775, 4.18219, 37.537198], [4.458775, 4.18219, 45.661946], [5.389178, 5.729866, 23.612218], [5.389178, 5.729866, 31.736966], [5.389178, 5.729866, 39.861714], [5.389178, 5.729866, 47.986462], [3.249322, 2.850366, 31.736966], [3.249322, 2.850366, 39.861714], [3.249322, 2.850366, 47.986462], [0.0, 0.0, 25.643405], [0.0, 0.0, 33.768153], [0.0, 0.0, 41.892901], [2.8795, 2.8795, 25.643405], [2.8795, 2.8795, 33.768153], [2.8795, 2.8795, 41.892901], [2.8795, 2.8795, 0.0], [0.0, 0.0, 29.705779], [0.0, 0.0, 37.830527], [0.0, 0.0, 45.955275], [2.8795, 2.8795, 29.705779], [2.8795, 2.8795, 37.830527], [2.8795, 2.8795, 45.955275], [2.92934, 5.68951, 27.674592], [2.92934, 5.68951, 35.79934], [2.92934, 5.68951, 43.924088], [5.70916, 2.81001, 27.674592], [5.70916, 2.81001, 35.79934], [5.70916, 2.81001, 43.924088], [2.82966, 0.06949, 23.612218], [2.82966, 0.06949, 31.736966], [2.82966, 0.06949, 39.861714], [2.82966, 0.06949, 47.986462], [0.04984, 2.94899, 31.736966], [0.04984, 2.94899, 39.861714], [0.04984, 2.94899, 47.986462]]}, "structure_after_relaxing_A": {"symbols": ["O", "O", "O", "O", "O", "O", "O", "O", "O", "O", "O", "O", "O", "O", "O", "O", "O", "O", "O", "O", "O", "O", "O", "O", "O", "O", "O", "O", "O", "O", "O", "O", "O", "Lu", "Lu", "Lu", "Lu", "Lu", "Lu", "Lu", "Lu", "Lu", "Lu", "Lu", "La", "La", "La", "La", "La", "La", "La", "La", "La", "La", "La", "O", "O", "O", "O", "O", "O", "O", "O", "O", "O", "O", "O", "O", "O", "O", "O", "O", "O", "O", "O", "O", "O", "O", "O", "O", "O", "O", "O", "O", "O", "O", "O", "O", "O", "O", "O", "O", "O", "O", "Sn", "Sn", "Sn", "Sn", "Sn", "Sn", "Sn", "Sn", "Sn", "Sn", "Sn", "Sn", "Sn", "Pb", "Pb", "Pb", "Pb", "Pb", "Pb", "Pb", "Pb", "Pb", "Pb", "Pb", "Pb", "Pb"], "cell": [[5.759, 0.0, 0.0], [0.0, 5.759, 0.0], [0.0, 0.0, 50.017649]], "positions": [[1.149396, 1.829191, 49.87833], [1.132453, 1.747772, 8.021705], [1.135098, 1.742034, 16.593423], [4.011953, 1.131728, 9.150816], [4.000926, 1.127946, 17.732247], [1.842831, 4.63865, 49.893424], [1.747047, 4.627272, 8.021705], [1.737241, 4.623069, 16.605371], [4.626547, 4.011228, 9.150816], [4.612895, 4.021582, 17.766134], [0.581847, 0.206018, 2.194546], [0.660468, 0.241842, 10.732826], [0.644927, 0.243781, 19.311316], [2.289239, 3.057199, 2.163716], [2.219032, 3.121342, 10.732826], [2.224592, 3.108664, 19.31536], [1.12092, 1.756898, 4.847903], [1.132453, 1.747772, 13.443947], [0.935121, 1.925161, 21.857096], [3.993818, 1.117564, 3.746631], [4.011953, 1.131728, 12.314836], [4.007712, 1.148738, 20.86177], [1.762084, 4.642204, 4.826553], [1.747047, 4.627272, 13.443947], [1.77635, 4.673296, 21.862909], [4.647498, 3.984794, 3.767319], [4.626547, 4.011228, 12.314836], [4.608427, 4.016966, 21.015212], [5.09243, 5.511884, 6.454555], [5.098532, 5.517158, 15.025957], [3.539738, 2.631526, 6.44799], [3.539968, 2.637658, 15.025957], [3.38017, 2.940012, 23.647356], [0.008985, -0.045443, 0.042399], [0.0, 0.0, 8.586261], [-0.009762, 0.006073, 17.172572], [2.8795, 2.8795, 8.586261], [2.877665, 2.875458, 17.173268], [-0.026167, -0.003925, 4.320432], [0.0, 0.0, 12.879391], [0.010295, 0.026195, 21.432313], [2.896271, 2.876946, 4.319692], [2.8795, 2.8795, 12.879391], [2.834415, 2.832512, 21.449245], [2.908579, 5.524671, 2.153802], [2.970433, 5.50264, 10.732826], [2.953045, 5.487373, 19.321609], [5.681435, 2.616775, 2.161494], [5.668067, 2.62314, 10.732826], [5.655373, 2.639221, 19.364252], [2.782186, 0.253368, 6.442761], [2.788567, 0.25636, 15.025957], [0.088894, 3.131993, 6.44349], [0.090933, 3.13586, 15.025957], [0.032309, 3.112528, 23.564245], [1.222714, 1.682476, 25.289951], [1.300225, 1.57681, 33.474824], [1.313125, 1.577231, 41.590256], [4.19625, 1.331319, 25.999798], [4.179725, 1.30269, 34.061482], [4.214627, 1.342322, 42.183145], [4.048464, 1.285293, 0.566046], [1.569123, 4.454148, 25.261169], [1.579275, 4.45631, 33.474824], [1.575608, 4.459183, 41.586065], [4.501892, 4.171002, 25.964051], [4.458775, 4.18219, 34.061482], [4.436823, 4.220311, 42.180471], [4.471195, 4.067643, 0.602534], [0.403109, 0.030004, 27.668086], [0.369822, 0.029134, 35.79934], [0.383644, 0.074681, 43.911605], [2.506916, 2.94234, 27.666433], [2.509678, 2.908634, 35.79934], [2.519092, 2.98638, 43.915557], [1.324498, 1.564769, 30.012586], [1.300225, 1.57681, 38.123856], [1.325923, 1.606043, 46.210076], [4.19444, 1.320202, 29.406058], [4.179725, 1.30269, 37.537198], [4.255637, 1.395566, 45.609476], [1.570329, 4.449235, 30.002807], [1.579275, 4.45631, 38.123856], [1.604626, 4.484172, 46.226172], [4.433694, 4.221495, 29.39979], [4.458775, 4.18219, 37.537198], [4.412488, 4.256385, 45.640832], [5.367315, 5.607626, 23.644959], [5.393222, 5.731968, 31.735023], [5.389178, 5.729866, 39.861714], [5.456211, 5.950365, 47.928721], [3.253343, 2.85566, 31.735146], [3.249322, 2.850366, 39.861714], [3.224865, 3.032555, 48.028469], [-0.001288, 0.040428, 25.648079], [0.0, 0.0, 33.768153], [0.004757, 0.005477, 41.885833], [2.895586, 2.879618, 25.640869], [2.8795, 2.8795, 33.768153], [2.881787, 2.884188, 41.891277], [2.855251, 2.874531, 0.094561], [0.011568, 0.010196, 29.704821], [0.0, 0.0, 37.830527], [0.009983, -0.00141, 45.92908], [2.880004, 2.883921, 29.704129], [2.8795, 2.8795, 37.830527], [2.900744, 2.877901, 45.951618], [2.960738, 5.678509, 27.709453], [2.92934, 5.68951, 35.79934], [2.939849, 5.636628, 43.914077], [5.706242, 2.834465, 27.675122], [5.70916, 2.81001, 35.79934], [5.704217, 2.771357, 43.911344], [2.831072, -0.003859, 23.551386], [2.834151, 0.069339, 31.742984], [2.82966, 0.06949, 39.861714], [2.842059, -0.156833, 47.965304], [0.05636, 2.951025, 31.748752], [0.04984, 2.94899, 39.861714], [0.068656, 2.698055, 47.953513]]}}, "run_times": ["r²SCAN relaxation of a strained layer in the DFT code, 4 runs (20 atoms): 47 to 63 s each on 16 vCPUs (AMD EPYC).", "r²SCAN bands and permittivity of a strained layer in the DFT code, 2 runs (20 atoms): 128 to 135 s each on 16 vCPUs (AMD EPYC).", "r²SCAN, HSE06, dielectric-dependent hybrid and spin–orbit levels of a strained layer in the DFT code, 2 runs (20 atoms): 162 to 230 s each on 16 vCPUs (AMD EPYC).", "r²SCAN relaxation of the superlattice (120 atoms): 440 s on 16 vCPUs (Intel Xeon)."]}